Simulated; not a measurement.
{"formula": "ScRh2Al", "space_group": "P4/mmm", "property": "orbital make-up of the electronic states", "method": {"name": "r²SCAN, with Löwdin's projections of the states", "program": "our DFT code", "known_error": "In our tests on 61 crystals, our DFT code and VASP agreed within 0.05 eV on a centre and 1 point on a share nine times in ten, but another choice of orbitals often changes a share by 10 to 60% of itself, and typically moves a centre by 0.1 eV, or by 0.3 for an early metal's d and 0.7 for a metal's p."}, "notes": ["Our DFT code projects the states on free atoms' orbitals, made orthogonal by Löwdin's method, and our own script averages over energy, so counts and shares are approximate.", "A shell's centre is the mean energy of the middle 80% of its filled states, over all its element's atoms, and its marks are the means around their 10% and 90% points. Its count includes its share of the bonds, so a formally empty shell has one too.", "Energies are from the Fermi level, and states are counted down to −12 eV, or −17 for Sc 3d and Al 3p. A shell may have gaps between its marks, so its centre is a mean and needn't be a level. Weight in a distant band can pull a mark far out, and the centre too.", "Densities of states are of both spins, and are converged to about 5%, except beside narrow peaks and in dips. Those at the Fermi level are averaged over about 0.1 eV, so beside a steep edge they take in its tail.", "The rest of the states lies in shells that aren't named, such as most elements' outer s, or in no orbital, as between the atoms. Most metals' empty p shells aren't projected on, so their neighbours' counts and shares take in part of that weight.", "The d shell of Sc is wide enough to take in part of the neighbours' states, so its weight in the filled states and at the Fermi level can be too high."], "values": {"filled_shells": {"Sc 3d": {"electrons_per_atom": 1.8, "centre_eV": -3.15, "lower_mark_eV": -5.2, "upper_mark_eV": -0.9}, "Rh 4d": {"electrons_per_atom": 8.4, "centre_eV": -3.04, "lower_mark_eV": -4.6, "upper_mark_eV": -1.6}, "Al 3p": {"electrons_per_atom": 2.2, "centre_eV": -3.61, "lower_mark_eV": -6.0, "upper_mark_eV": -1.0}}, "states_at_the_fermi_level_per_eV_per_atom": 0.14, "mean_states_per_eV_per_atom_in_ranges_from_the_fermi_level": {"−1.5 to 0 eV": 0.34, "−0.3 to 0 eV": 0.17, "0 to 0.3 eV": 0.16, "0 to 1.5 eV": 0.44}, "shares_at_the_fermi_level_percent": {"Rh 4d": 35, "Sc 3d": 27, "Al 3p": 24, "the rest": 14}, "states_at_the_fermi_level_per_eV_per_atom_of_its_element": {"Sc 3d": 0.15, "Rh 4d": 0.1, "Al 3p": 0.14}}, "structure": {"cell": {"a": 4.31, "c": 3.181}, "sites": [["Sc", "1a", 0, 0, 0], ["Rh", "2e", 0, 0.5, 0.5], ["Al", "1c", 0.5, 0.5, 0]], "relaxed_in": "r²SCAN", "starting_structure": "a calculated one from the Open Quantum Materials Database"}, "ground_state": {"method": "r²SCAN", "program": "our DFT code", "energy_above_hull_meV_per_atom": 23, "magnetic_order": "none"}, "notes_on_the_results": {"notes": ["Within 1.5 eV of the Fermi level the density of states, per eV and atom and averaged over about 0.1 eV, is highest (0.73) at the lower end of that range. Within 1.5 eV of the Fermi level it is lowest (0.14) at +0.05 eV.", "The remaining notes are on the crystal's structure and ground state.", "The crystal lies 23 meV per atom above another structure of this formula, one from the Materials Project in space group Fm-3m."]}, "run_times": {"this_property": ["Our DFT code, r²SCAN single point with density of states (4 atoms, 704 k-points, 4,725-point k-mesh for the density of states): 13 s on 4 vCPUs (AMD EPYC)."]}}